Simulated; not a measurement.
{"formula": "CuIn", "space_group": "P6/mmm", "property": "Bader charges", "method": {"name": "r²SCAN, with Bader's analysis of the density", "program": "our DFT code", "known_error": "In our tests on over 100 crystals, our DFT code's and VASP's mean charges of an element differed by 0.01 e in the median, and by about 0.3 e at most, in perchlorates, where our DFT code's match a calculation with all the electrons."}, "notes": ["Sites are numbered by element in the order of the structure's list, and are given only where an element's atoms differ by 0.05 e or more.", "A Bader charge is not an oxidation state: in a salt it's usually smaller, and in an alloy it also counts how the atoms share the space.", "Our own script averages the atoms' charges, and gives any maximum of the density on a bond between two like atoms of a non-metal or metalloid to those atoms.", "Electrons between the atoms, as in an electride, count as an atom's unless the density has a maximum there."], "caution": "The crystal's structure or ground state is in some doubt; see the notes after the results.", "structure": {"cell": {"a": 5.317, "c": 4.5}, "sites": [["Cu", "3f", 0.5, 0, 0], ["In", "1a", 0, 0, 0], ["In", "2d", "1/3", "2/3", 0.5]], "relaxed_in": "r²SCAN", "starting_structure": "a calculated one from the Alexandria database"}, "values": {"mean_charges_e": {"Cu": -0.26, "In": 0.26}, "charges_of_unlike_sites_e": {"In1": 0.36, "In2": 0.21}, "mean_basin_volumes_Å3": {"Cu": 14.4, "In": 22.3}}, "ground_state": {"method": "r²SCAN", "program": "our DFT code", "energy_above_hull_meV_per_atom": 0, "magnetic_order": "none"}, "notes_on_the_results": {"notes": ["The remaining notes are on the crystal's structure and ground state.", "Learned potentials relaxed some other structures of this formula and put them higher, and DFT didn't calculate them, so one may still be lower."]}, "run_times": {"this_property": ["Our DFT code, r²SCAN single point with Bader charges (6 atoms, 1,100 k-points): 13 s on 4 vCPUs (AMD EPYC)."]}}